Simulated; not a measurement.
{"formula": "Ti5Ta5Mo2", "space_group": "C2/m", "property": "optical response and colour of a metal", "method": {"name": "r²SCAN", "program": "dft", "known_error": "In our tests on 21 metals, its reflectance near 633 nm missed the measured one by 4 percentage points in the median, but by 19 to 28 in copper, TiN and AuAl₂, and in an earlier test by 38 in VN."}, "notes": ["The spectrum is that of independent particles, without local fields or spin–orbit coupling. The free electrons' damping isn't calculated, but taken as 0.1 eV. The transitions between bands are smeared by 0.1 eV, and their lifetimes, which would smooth peaks and dips, are left out.", "A reflectance is a flat surface's at normal incidence, and the colour is that of its mirror reflection in daylight. They and ε are means over polarisations. The film is free-standing and has that mean ε, and the sunlight is AM1.5G. The sphere is far smaller than the wavelength, and a value for a range is a mean over photon energy. The dip is the lowest clear local minimum from 390 to 750 nm, and its place is only rough.", "The lowest plasmon is taken as the first energy at which ε₁ rises through zero with an ε₂ under 2, or under 5 if that zero is sharp. The strongest peak of energy loss can lie far higher. Over 8 eV ε₁ often grazes zero, so the plasmon can be many eV wide, and another zero could have counted. Its energy hasn't been tested against measurement."], "values": {"unscreened_plasma_energy_of_free_electrons_eV": 3.82, "least_unscreened_plasma_energy_over_polarisations_eV": 3.55, "polarisation_of_plasmon_and_onset": "in the direction in which the crystal conducts best", "lowest_plasmon_eV": 10.23, "interband_onset_eV": null, "reflectance_percent": {"450 nm": 49, "550 nm": 47, "633 nm": 55, "650 nm": 57}, "permittivity_at_633_nm": {"ε1": -4.1, "ε2": 15}, "dip_in_reflectance": {"wavelength_nm": 500, "reflectance_percent": 47}, "interband_ε2": {"0.5 eV": 147, "0.75 eV": 82, "1 eV": 51, "1.25 eV": 31, "1.5 eV": 23, "2 eV": 14, "3 eV": 18, "5 eV": 14}, "plasmonic_quality_−ε1/ε2_at_633_nm": 0.28, "colour_CIELAB": {"L*": 75, "a*": 5, "b*": 0, "C*": 5}, "sunlight_absorbed_by_an_opaque_piece_percent": 36, "daylight_through_a_10_nm_film_percent": 29, "width_of_hyperbolic_range_eV": 0.0, "absorption_of_a_small_sphere_in_water_um2_per_um3": {"400 to 700 nm": 15, "700 to 1350 nm": 4.2}, "mean_interband_ε2_from_800_to_2500_nm": 59}, "structure": {"cell": {"a": 13.729, "b": 4.58, "c": 7.942, "beta": 124.59}, "sites": [["Ti", "2a", 0, 0, 0], ["Ti", "4i", 0.1707, 0, 0.848], ["Ti", "4i", 0.2541, 0, 0.2699], ["Ta", "2d", 0, 0.5, 0.5], ["Ta", "4i", 0.0905, 0, 0.4306], ["Ta", "4i", 0.3448, 0, 0.6917], ["Mo", "4i", 0.4132, 0, 0.0833]], "relaxed_in": "r²SCAN", "starting_structure": "a calculated one from the Alexandria database"}, "ground_state": {"method": "r²SCAN", "program": "dft", "energy_above_hull_meV_per_atom": 68, "magnetic_order": "none"}, "notes_on_the_results": {"notes": ["The free electrons' plasma energy is 3.82 eV (4.1 nearly perpendicular to the ab plane, 3.8 at 7° from a and 3.5 along b). The plasmon is given for light polarised in the direction in which the crystal conducts best. That polarisation's ε₁ first rises through zero at 2.16 eV, but with an ε₂ of 15 that is too damped to count as a plasmon. The lowest zero that is sharp, or has little loss, is the plasmon at 10.23 eV.", "Up to 8 eV, the mean ε₂ of the transitions between bands has a local peak of 19 at 3.8 eV. For light polarised in the direction in which the crystal conducts best, the ε₂ of the transitions between bands is already over 1 at 0.3 eV, the lowest energy that is looked at, so no onset is given. A clear window, in which it stays under 1 just above the plasmon, is looked for only where the plasmon lies under 5 eV.", "At 633 nm, depending on the polarisation, the reflectance runs from 53 to 57%, a contrast of 3 points by the unrounded values.", "The absorption of a small sphere of it in water has no strong, clear peak between 0.5 and 5 eV, but rises to 38 μm² per μm³ by 5 eV. The sphere's plasmon needs ε₁ near −3.5 and a small ε₂.", "From 3.79 eV to 4.14 eV, ε₁ is negative for one polarisation and positive for another, and that is the widest of several such stretches. But to count as hyperbolic it has to be larger in size than ε₂ in both, and no such range is 0.05 eV wide. Within that stretch it comes nearest at 3.96 eV, where ε is −1.8 + 19i at 20° from a and 1.7 + 19i at 54° from c."]}, "run_times": {"this_property": ["r²SCAN single point with independent-particle optics (12 atoms, 288 k-points, 144-point k-mesh for the optics, 200 bands, k·p interpolation between the k-points): 40 s on 16 vCPUs (AMD EPYC)."]}}